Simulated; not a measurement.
{"formula": "Mg5CuAg4", "space_group": "P4/mmm", "property": "relaxed structure and formation energy", "method": {"name": "r²SCAN", "program": "dft", "known_error": "On alloys and other crystals with few anions or none in our tests, it missed measured formation enthalpies by 0.05 eV per atom and volumes by 1.5% on average. Its competing phases and elements may have used any of our builds. Put on one zero, their energies agreed within 0.13 meV per atom in nine of ten, but about one magnetic run in fifty ended in another state."}, "notes": ["A learned potential took the relaxation's first steps, and DFT finished it. No distortion of lower symmetry was looked for, except any that an order of spins or orbitals brings, so the crystal may be unstable against one.", "The hull is built from a list of measured and predicted phases of these elements, in the same method. Most of those were relaxed by a learned potential and then loosely by DFT, which in a few left the potential's cell as it was.", "In our tests the cohesive energies of 22 transition metals missed by 0.4 eV per atom on average, and a compound carries its elements' errors in proportion.", "The states at the Fermi level are averaged over about 0.1 eV.", "A label such as Mg1 counts that element's sites, in the structure's order.", "The formation energy is relative to hcp Mg, fcc Cu and fcc Ag.", "Our list of phases has no other structure of this formula, so none was compared."], "structure": {"cell": {"a": 3.266, "c": 16.361}, "sites": [["Mg", "1a", 0, 0, 0], ["Mg", "2g", 0, 0, 0.2047], ["Mg", "2g", 0, 0, 0.409], ["Cu", "1d", 0.5, 0.5, 0.5], ["Ag", "2h", 0.5, 0.5, 0.1026], ["Ag", "2h", 0.5, 0.5, 0.3074]], "relaxed_in": "r²SCAN", "before_relaxation": {"source": "a calculated one from the Alexandria database", "space_group": "P4/mmm", "cell": {"a": 3.334, "c": 16.21}, "sites": [["Mg", "1a", 0, 0, 0], ["Mg", "2g", 0, 0, 0.2038], ["Mg", "2g", 0, 0, 0.4086], ["Cu", "1d", 0.5, 0.5, 0.5], ["Ag", "2h", 0.5, 0.5, 0.1022], ["Ag", "2h", 0.5, 0.5, 0.3068]]}}, "values": {"formation_energy_eV_per_atom": -0.177, "energy_above_hull_meV_per_atom": 14, "cohesive_energy_eV_per_atom": 2.57, "band_gap_eV": 0.0, "states_at_fermi_level_per_eV_per_atom": 0.27, "unenhanced_sommerfeld_coefficient_mJ_per_K2_per_mol_of_atoms": 0.64, "density_g_per_cm3": 5.87, "volume_Å3_per_atom": 17.45, "magnetic_order": "none", "dimensions_of_bonding": 3, "is_polar": false, "nearest_neighbours_Å": {"Mg–Cu": 2.75, "Mg–Ag": 2.84}, "neighbours": {"Mg1": "8 Ag at 2.85 Å and 6 Mg (4 at 3.27 and 2 at 3.35 Å)", "Mg2": "8 Ag (4 at 2.85 and 4 at 2.86 Å) and 6 Mg (4 at 3.27, 1 at 3.34 and 1 at 3.35 Å)", "Mg3": "4 Cu at 2.75 Å, 4 Ag at 2.84 Å and 6 Mg (1 at 2.98, 4 at 3.27 and 1 at 3.34 Å)", "Cu": "8 Mg at 2.75 Å and 2 Ag at 3.15 Å", "Ag1": "8 Mg at 2.85 Å and 6 Ag (4 at 3.27, 1 at 3.35 and 1 at 3.36 Å)", "Ag2": "8 Mg (4 at 2.84 and 4 at 2.86 Å), 1 Cu at 3.15 Å and 5 Ag (4 at 3.27 and 1 at 3.35 Å)"}, "shortest_distances_of_other_pairs_Å": {"Cu–Cu": 3.27}, "lowest_mixture_of_other_formulas": [{"formula": "MgAg", "space_group": "Pm-3m", "share_of_atoms": 0.8, "formation_energy_eV_per_atom": -0.211, "structure_is_from": "the Materials Project"}, {"formula": "MgCu2", "space_group": "Fd-3m", "share_of_atoms": 0.1, "formation_energy_eV_per_atom": -0.126, "structure_is_from": "the Materials Project"}, {"formula": "Mg2Cu", "space_group": "Fddd", "share_of_atoms": 0.1, "formation_energy_eV_per_atom": -0.095, "structure_is_from": "the Materials Project"}], "energy_above_that_mixture_meV_per_atom": 14}, "notes_on_the_results": {"notes": ["The relaxed crystal is itself among the listed phases, one from Alexandria.", "No lower state came from starting with parallel spins."]}, "run_times": {"relaxation_and_ground_state": ["The learned potential PET-MAD, first guess at the structure, which DFT may not use (10 atoms): 14 s on 4 vCPUs (AMD EPYC).", "r²SCAN single point, 5 runs (10 atoms): from 9 s (256 k-points, light settings) to 16 s (484 k-points) on 4 vCPUs (AMD EPYC), summing to 65 s.", "r²SCAN relaxation (10 atoms, 256 k-points, 5 steps): 9 s on 16 vCPUs (AMD EPYC).", "r²SCAN single point with band energies (10 atoms, 288 k-points, bands at 141 k-points): 10 s on 16 vCPUs (AMD EPYC).", "Together these used 10 vCPU-minutes."]}}